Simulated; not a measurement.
{"formula": "C10H13N2O7Re", "space_group": "P-1", "property": "relaxed structure and formation energy", "method": {"name": "r²SCAN+rVV10", "program": "dft", "known_error": "On molecular and organic crystals with hydrogen in our tests, none with a Hubbard U, it put 14 formation energies 0.1 eV per atom below their measured enthalpies, and made volumes 5% too small, on average. Its competing phases and elements may have used any of our builds. Put on one zero, their energies agreed within 0.13 meV per atom in nine of ten, but about one magnetic run in fifty ended in another state."}, "notes": ["The values with spin–orbit coupling rest on a further run, with no atom moved. All the others leave it out.", "The hull is built from a list of measured and predicted phases of these elements, in the same method. Most of those were relaxed by a learned potential and then loosely by DFT, which in a few left the potential's cell as it was.", "In our tests the cohesive energies of 22 transition metals missed by 0.4 eV per atom on average, and a compound carries its elements' errors in proportion.", "The formation energy leaves out zero-point energy, which matters with so much hydrogen, and in our tests those of compounds rich in N–H bonds lay 0.06 to 0.19 eV per atom below their measured enthalpies.", "The cohesive energy is relative to free atoms, and not to free molecules.", "An organic compound can lie far above the hull and still keep, since its bonds change only over high barriers.", "The groups are judged by their atoms' distances, and leave out bonds to metals.", "A label such as N1 counts that element's sites, in the structure's order.", "The formation energy is relative to N₂ molecules, H₂ molecules, hcp Re, graphite and O₂ molecules.", "Our list of phases has no other structure of this formula, so none was compared.", "In a crystal of molecules, the gap in r²SCAN+rVV10 was typically 35 to 45% narrower than by G₀W₀ in our tests."], "caution": "Some of these results are doubtful; see the notes after them.", "structure": {"cell": {"a": 6.664, "b": 8.412, "c": 11.411, "alpha": 86.71, "beta": 78.27, "gamma": 84.77}, "sites": [["N", "2i", 0.1257, 0.1182, 0.0871], ["N", "2i", 0.2453, 0.1726, 0.2949], ["H", "2i", -0.0229, 0.1474, 0.0789], ["H", "2i", 0.1209, 0.3623, 0.1221], ["H", "2i", 0.1413, 0.4336, 0.4543], ["H", "2i", 0.129, 0.2575, 0.3237], ["H", "2i", 0.1956, 0.0534, 0.0137], ["H", "2i", 0.2707, 0.3896, 0.7742], ["H", "2i", 0.231, 0.6896, 0.7608], ["H", "2i", 0.3224, 0.2953, 0.0043], ["H", "2i", 0.3289, 0.1521, 0.3605], ["H", "2i", 0.3486, 0.4779, 0.2246], ["H", "2i", 0.4743, 0.3901, 0.6472], ["H", "2i", 0.4347, 0.688, 0.6363], ["H", "2i", 0.4473, 0.5744, 0.8943], ["Re", "2i", 0.1418, 0.9497, 0.2423], ["C", "2i", 0.1416, 0.0276, 0.6844], ["C", "2i", 0.0948, 0.7674, 0.1632], ["C", "2i", 0.1793, 0.4643, 0.6121], ["C", "2i", 0.1828, 0.8271, 0.3817], ["C", "2i", 0.233, 0.2626, 0.0923], ["C", "2i", 0.333, 0.4553, 0.6913], ["C", "2i", 0.3748, 0.6239, 0.7202], ["C", "2i", 0.3768, 0.2331, 0.1824], ["C", "2i", 0.4701, 0.9076, 0.8631], ["C", "2i", 0.4741, 0.3867, 0.1952], ["O", "2i", 0.0028, 0.5272, 0.6425], ["O", "2i", 0.0692, 0.6597, 0.1103], ["O", "2i", 0.2463, 0.4047, 0.5062], ["O", "2i", 0.2009, 0.7586, 0.4708], ["O", "2i", 0.3137, 0.0146, 0.637], ["O", "2i", 0.2955, 0.8833, 0.9187], ["O", "2i", 0.4592, 0.9546, 0.1545]], "relaxed_in": "r²SCAN+rVV10", "before_relaxation": {"source": "a measured one from the Crystallography Open Database", "space_group": "P-1", "cell": {"a": 6.758, "b": 8.793, "c": 11.489, "alpha": 86.2, "beta": 79.77, "gamma": 83.87}, "sites": [["N", "2i", 0.1347, 0.1114, 0.089], ["N", "2i", 0.2681, 0.1648, 0.2928], ["H", "2i", 0.0023, 0.1378, 0.0888], ["H", "2i", 0.1374, 0.3365, 0.118], ["H", "2i", 0.1522, 0.4096, 0.4849], ["H", "2i", 0.1613, 0.2313, 0.3189], ["H", "2i", 0.1867, 0.0649, 0.0213], ["H", "2i", 0.2379, 0.4428, 0.7875], ["H", "2i", 0.261, 0.7075, 0.743], ["H", "2i", 0.3084, 0.2791, 0.0147], ["H", "2i", 0.3451, 0.146, 0.3495], ["H", "2i", 0.371, 0.4517, 0.2129], ["H", "2i", 0.422, 0.4049, 0.6862], ["H", "2i", 0.4457, 0.6692, 0.642], ["H", "2i", 0.4469, 0.5977, 0.8858], ["Re", "2i", 0.1698, 0.95, 0.241], ["C", "2i", 0.1048, 0.0322, 0.6814], ["C", "2i", 0.118, 0.7735, 0.1662], ["C", "2i", 0.1644, 0.4825, 0.6228], ["C", "2i", 0.2298, 0.8217, 0.3739], ["C", "2i", 0.2372, 0.2521, 0.093], ["C", "2i", 0.3059, 0.4776, 0.7103], ["C", "2i", 0.377, 0.6345, 0.719], ["C", "2i", 0.3874, 0.2244, 0.1801], ["C", "2i", 0.4584, 0.909, 0.8649], ["C", "2i", 0.4799, 0.3722, 0.1913], ["O", "2i", 0.0021, 0.5574, 0.6351], ["O", "2i", 0.0864, 0.6693, 0.1199], ["O", "2i", 0.2334, 0.3991, 0.5307], ["O", "2i", 0.2643, 0.7459, 0.4541], ["O", "2i", 0.2708, 0.022, 0.6321], ["O", "2i", 0.2887, 0.8837, 0.9176], ["O", "2i", 0.4775, 0.9573, 0.152]]}}, "values": {"formation_energy_eV_per_atom": -0.567, "energy_above_hull_meV_per_atom": 136, "cohesive_energy_eV_per_atom": 4.96, "band_gap_eV": 3.92, "gap_is_direct": false, "least_direct_gap_eV": 3.96, "density_g_per_cm3": 2.45, "volume_Å3_per_atom": 9.44, "magnetic_order": "none", "formation_energy_with_spin_orbit_eV_per_atom": -0.563, "band_gap_with_spin_orbit_eV": 3.82, "least_direct_gap_with_spin_orbit_eV": 3.86, "covalent_groups_of_non_metals_per_formula_unit": {"C7H13N2O4": 1, "CO": 3}, "dimensions_of_bonding": 0, "is_polar": false, "nearest_neighbours_Å": {"H–O": 1.01, "N–H": 1.02, "H–C": 1.09, "C–O": 1.16, "N–C": 1.48, "Re–C": 1.9}, "neighbours": {"N1 and N2": "2 H at 1.02 to 1.03 Å (107 to 108° apart), 1 C at 1.48 to 1.49 Å and 1 Re at 2.21 to 2.22 Å (C–N–Re 104 to 112°)", "H1, H4 and H5": "1 N at 1.02 to 1.03 Å, facing 1 O at 1.84 to 1.96 Å (N–H···O 157 to 161°)", "H2, H6, H7, H8, H10, H11, H12 and H13": "1 C at 1.09 to 1.10 Å", "H3": "1 O at 1.01 Å, facing 1 O at 1.61 Å (O–H···O 173°)", "H9": "1 N at 1.02 Å, facing 1 O at 2.66 Å (N–H···O 131°)", "Re": "3 C at 1.90 Å, 1 O at 2.15 Å and 2 N at 2.21 and 2.22 Å [ReC₃ON₂ octahedron, uneven bonds, angles 74 to 101°]", "C1, C2 and C4": "1 O at 1.16 Å and 1 Re at 1.90 Å (O–C–Re 176 to 178°)", "C3 and C9": "2 O at 1.23 to 1.31 Å (122 to 124° apart) and 1 C at 1.49 to 1.53 Å", "C5": "2 H at 1.09 Å (109° apart), 1 N at 1.48 Å and 1 C at 1.54 Å (N–C–C 110°)", "C6, C7 and C10": "2 H at 1.09 to 1.10 Å (107 to 109° apart) and 2 C at 1.49 to 1.54 Å (C–C–C 110 to 116°)", "C8": "1 N at 1.49 Å and 3 C (1 at 1.52, 1 at 1.53 and 1 at 1.54 Å)", "O1, O2, O4, O5 and O6": "1 C at 1.16 to 1.24 Å", "O3": "1 H at 1.01 Å and 1 C at 1.31 Å", "O7": "1 C at 1.28 Å and 1 Re at 2.15 Å (C–O–Re 116°)"}, "lowest_mixture_of_other_formulas": [{"formula": "(NH4)2CO3·H2O", "space_group": "Pnma", "share_of_atoms": 0.515, "formation_energy_eV_per_atom": -0.855, "structure_is_from": "OQMD"}, {"formula": "C", "share_of_atoms": 0.269}, {"formula": "H2O", "space_group": "R-3", "share_of_atoms": 0.136, "formation_energy_eV_per_atom": -1.067, "structure_is_from": "the Materials Project"}, {"formula": "ReO2", "space_group": "Pbcn", "share_of_atoms": 0.068, "formation_energy_eV_per_atom": -1.69, "structure_is_from": "the Materials Project"}, {"formula": "Re2C", "space_group": "P6_3/mmc", "share_of_atoms": 0.011, "formation_energy_eV_per_atom": -0.104, "structure_is_from": "the Materials Project"}], "energy_above_that_mixture_meV_per_atom": 136}, "measured": ["Measured at 183 K: a = 6.758 Å, b = 8.793 Å, c = 11.489 Å, α = 86.20°, β = 79.77° and γ = 83.87° (Liu et al., Organic & biomolecular chemistry, 2010; COD 7153349). The relaxed volume is 6.6% smaller. In the measured cell, the relaxed fractional coordinates put the farthest atom 0.53 Å from its measured place."], "notes_on_the_results": {"notes": ["DFT reaches this structure both by itself and after a learned potential has taken the relaxation's first steps. No distortion of lower symmetry was looked for, except any that an order of spins or orbitals brings, so the crystal may be unstable against one.", "The crystal's relaxation moved far from the starting structure.", "Its volume ends 7% smaller than in the measured structure from which it began. The calculation leaves out thermal and zero-point expansion.", "The strongest bonds, judged by their lengths, form separate ReC₁₀O₇N₂H₁₃ groups, and the shortest contact between those is H–O at 1.61 Å. Between atoms other than H it is O–O at 2.61 Å.", "No moments survive from a start with parallel spins.", "The band gap is indirect, from the zone-boundary point k = (0.5, 0.5, 0) to Γ. The least direct gap lies at the zone-boundary point k = (0.5, 0, 0). Here k is in the reciprocal axes of the conventional cell."]}, "run_times": {"relaxation_and_ground_state": ["The learned potential PET-MAD, first guess at the structure, which DFT may not use (66 atoms): 33 s on 4 vCPUs (Intel Xeon).", "r²SCAN+rVV10 single point, 3 runs (66 atoms): from 14 s (12 k-points) to 23 s (18 k-points, spin-polarised) on 16 vCPUs, summing to 52 s.", "r²SCAN+rVV10 relaxation, 4 runs (66 atoms): from 13 s (12 k-points, 5 steps) to 49 s (18 k-points, 13 steps) on 16 vCPUs (AMD EPYC), summing to 2.0 min.", "r²SCAN+rVV10 single point with band energies, 2 runs (66 atoms, 18 k-points): 22 s (bands at 51 k-points) and 32 s (bands at 81 k-points) on 16 vCPUs.", "r²SCAN+rVV10+SOC single point with band energies (66 atoms, 12 k-points, bands at 13 k-points): 23 s on 16 vCPUs (AMD EPYC).", "Together these used 68 vCPU-minutes."]}}